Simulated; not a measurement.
{"formula": "Cs5Ac2F12", "space_group": "C2/m", "property": "plasma frequency and Fermi velocity", "method": {"name": "r²SCAN", "program": "The DFT code and BoltzTraP2 26.3.1", "known_error": "In our tests on 28 metals, its plasma frequencies missed the measured ones by 13% in the median and were mostly too high, most of all in the magnets Fe and FeSn, at 1.7 and 2.6 times the measured."}, "notes": ["BoltzTraP2 interpolated the bands from 358 irreducible k-points. The sums over the Fermi surface are at 300 K, without spin–orbit coupling. The plasma frequency is Drude's, unscreened. All electrons are taken to have one mean free path λ, which isn't calculated. Correlations that make electrons heavier are left out.", "These are the figures of the magnetic order that is given, and can change much with that order.", "The remaining notes are on the crystal's structure and ground state.", "r²SCAN can give a metal moments that are too large, or that the real one lacks, and can choose the wrong order."], "caution": "Some of these results are doubtful; see the notes after them.", "values": {"plasma_frequency_eV": 0.26, "rms_fermi_velocity_1e5_m_per_s": 0.29, "resistivity_times_mean_free_path_1e-16_ohm_m2": 229, "lowest_plasma_frequency_eV": 0.2, "highest_plasma_frequency_eV": 0.33, "resistivity_times_mean_free_path_along_best_axis_1e-16_ohm_m2": 152, "resistivity_times_mean_free_path_along_worst_axis_1e-16_ohm_m2": 348, "spin_polarisation_of_current_percent": -100}, "structure": {"cell": {"a": 15.102, "b": 8.68, "c": 7.209, "beta": 96.21}, "sites": [["Cs", "2a", 0, 0, 0], ["Cs", "4i", 0.2354, 0, 0.4885], ["Cs", "4i", 0.3645, 0, 0.9894], ["Ac", "4h", 0, 0.256, 0.5], ["F", "4i", 0.0615, 0, 0.6355], ["F", "4i", 0.4828, 0, 0.6872], ["F", "8j", 0.1042, 0.2101, 0.2674], ["F", "8j", 0.1425, 0.2947, 0.6896]], "relaxed_in": "r²SCAN", "starting_structure": "a calculated one from the Alexandria database"}, "ground_state": {"method": "r²SCAN", "program": "dft", "energy_above_hull_meV_per_atom": 76, "magnetic_order": "ferromagnetic", "kind_of_order_is_decided_in_this_method": false}, "notes_on_the_results": {"notes": ["The plasma frequency is 0.33 eV at 7° from a, 0.23 at 7° from the normal to the ab plane and 0.20 along b, with a root mean square of 0.26.", "The resistivity times λ is 152 × 10⁻¹⁶ Ω m² at 7° from a, 275 at 7° from the normal to the ab plane and 348 along b, with a harmonic mean of 229.", "The mean plasma frequency is 0.00 eV for the majority spin and 0.26 eV for the minority spin, which add in squares. In these sums the two spins have 0.00 and 0.76 states per eV and atom. With one relaxation time, the current's spin polarisation is 100%, in favour of the minority spin.", "A plasma frequency under 0.2 eV may be mostly the k-mesh's noise.", "The remaining notes are on the crystal's structure and ground state.", "The magnetic order is undecided, since a rougher run with opposed spins, which are slight within the atomic spheres, ended near or below parallel spins and wasn't followed up.", "The crystal's carriers and moments are those of holes in its anions' p bands. A functional without exact exchange spreads such holes too far, and so can a hybrid on the same symmetric structure. A real crystal would probably trap them, on single anions or in bonds between two, and not be a magnetic metal."]}, "run_times": {"this_property": ["r²SCAN single point with band energies, 5 runs (19 atoms, 192 k-points, spin-polarised): from 1.7 min (bands at 55 k-points) to 5.5 min (bands at 320 k-points) on 16 vCPUs (Intel Xeon), summing to 18 min.", "BoltzTraP2, band interpolation and Boltzmann transport, 3 runs (19 atoms, 21 bands): from 5 s (137 irreducible k-points) to 8 s (55 irreducible k-points) on 4 vCPUs (Intel Xeon), summing to 18 s.", "Together these used 4.9 vCPU-hours."]}}